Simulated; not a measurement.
{"formula": "Zr2InB2", "space_group": "Cmmm", "property": "electric field gradients and quadrupole couplings", "method": {"name": "r²SCAN", "program": "dft", "known_error": "In our tests on 74 crystals, 83 quadrupole couplings of various elements lay typically 10% from the measured ones, and within 25% four times in five, though small ones can be far off."}, "notes": ["The gradients are for atoms at rest. Vzz is the tensor's principal value of largest size. A coupling is the size of eQVzz/h, for the isotope's tabulated quadrupole moment Q (Stone, IAEA, INDC(NDS)-0833, 2021).", "Spin–orbit coupling is left out, which can move the gradients at and beside In. In our tests it moved some heavy elements' by next to nothing, and Bi's in Bi₂Se₃ by over half."], "caution": "Some of these results are doubtful; see the notes after them.", "structure": {"cell": {"a": 3.137, "b": 14.398, "c": 3.403}, "sites": [["Zr", "4i", 0, 0.1522, 0], ["In", "2c", 0.5, 0, 0.5], ["B", "4j", 0, 0.2734, 0.5]], "relaxed_in": "r²SCAN", "starting_structure": "a calculated one from the Open Quantum Materials Database"}, "values": {"sites": {"Zr": {"Vzz_1e21_V_per_m2": 4.73, "asymmetry": 0.5, "isotope": "91Zr", "quadrupole_coupling_size_MHz": 20.1, "highest_NQR_line_MHz": 5.78}, "In": {"Vzz_1e21_V_per_m2": -4.38, "asymmetry": 0.43, "Vzz_axis": "along b (towards a neighbouring B)", "isotope": "115In", "quadrupole_coupling_size_MHz": 81.7, "highest_NQR_line_MHz": 13.4}, "B": {"Vzz_1e21_V_per_m2": 0.63, "asymmetry": 0.69, "isotope": "11B", "quadrupole_coupling_size_MHz": 0.619, "highest_NQR_line_MHz": 0.334}}}, "ground_state": {"method": "r²SCAN", "program": "dft", "energy_above_hull_meV_per_atom": 72, "magnetic_order": "none"}, "notes_on_the_results": {"notes": ["By Löwdin's projections, In's p orbital along the axis of Vzz holds 0.81 electrons, and the two across it 0.77 each on average. These counts move charge from anions to cations, so they compare only between sites with like neighbours, and to about 0.03 electron. In our tests an imbalance of under 0.2 electron followed the gradient poorly.", "At Zr and B, a coarser mesh of k-points may change the gradient by up to a quarter, or by 0.04 × 10²¹ V/m² where it is small."]}, "run_times": {"this_property": ["r²SCAN single point with electric field gradients (5 atoms, 5,440 k-points): 11 s on 16 vCPUs (AMD EPYC).", "r²SCAN single point with electric field gradients (5 atoms, 2,560 k-points): 18 s on 4 vCPUs (AMD EPYC).", "r²SCAN single point (5 atoms, 1,296 k-points): 12 s on 4 vCPUs (AMD EPYC).", "Together these used 4.9 vCPU-minutes."]}}